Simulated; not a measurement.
{"title": "A matched pair for the selective deposition of Mo: MoO₂Cl₂, with BuSH as the inhibitor, on Mo(110) and on ZnO", "precursor": "MoO₂Cl₂ [dichlorodioxomolybdenum]", "inhibitor": "BuSH [butanethiol]", "co-reactant": "H₂ [hydrogen]", "series": ["Selective deposition: MoO₂Cl₂ [dichlorodioxomolybdenum], after BuSH [butanethiol], on two surfaces. The first is bare Mo(110), and the second is each member in turn"], "method": "Plane-wave PAW DFT, on periodic slabs. Learned potentials quenched any glass and proposed the poses and paths, and r²SCAN+rVV10 refined the lowest, so it gives the structures, bond lengths and charges. The other functionals' energies are single points on those structures, with hybrids only where the slab has a gap. A lower pose or path may exist, and only a few sorts of first reaction were searched. On a layer those were up to three sorts at what is left of the surface, and one attack on the inhibitor.", "known_errors": "Such calculations failed our test of whether they predict a measured selectivity. A kinetic rule, which we fixed beforehand, turned their energies into a call of growth on one surface, on the other, or with no selectivity. It was right for 22 of 50 published cases (44%), where always saying “no selectivity” is right for 25. Of the 25 selective cases it got 6 and had 3 backwards, and it called 9 of the other 25 selective. Where all the functionals agreed it was right for 19 of 38. On 24 further cases it got 11, as does that same guess. This tests the slabs, the energies and that rule together, and says nothing of any one energy's accuracy. The simpler comparisons of rates that are given here weren't tested themselves, and neither they nor the methods' agreement should be read as a forecast of whether or where a film grows. Each surface is one small, ideal patch, which is taken to stay as it is. A rate is that of the most reactive site that was found, however scarce, so a face with few such sites can seem as reactive as one with many. Steps, grain boundaries, dirt, later reactions, the precursor's decomposition in the gas and the growth of nuclei are left out, so a ratio of first steps' rates isn't a film's selectivity. This method's transition states missed our check against measurements: r²SCAN+rVV10 put 18 of 19, mostly of small molecules on silicon and metals, lower against the gas than experiments do, and was off by 0.38 eV on average (76% of their mean size, or 3.7 decades in a rate at 250 °C), and rev-vdW-DF2 by 0.30 eV (59%). A second check judged r²SCAN+rVV10's mean errors by pass marks that we fixed beforehand. Its measurements are mostly of small molecules, and its desorptions mostly of weakly bound ones, near 200 K. The 55 free-energy barriers to desorption from metals were 22% off, mostly too high, which passes, but is no better than guessing one value for all (rev-vdW-DF2 was 30% off, mostly too low, and misses). Without Au and Ag r²SCAN+rVV10's error is 32%, which would miss. The 31 on bare oxides and graphite were 18% off, which passes (rev-vdW-DF2 was 29% off, and misses). The 20 prefactors of desorption were 1.5 decades off, mostly too high, which only just passes, but is no better than guessing one value for all. The 16 free-energy barriers to a first reaction on metals were 26% off, mostly too low, which misses (rev-vdW-DF2 was 26% off, mostly too low, and misses). The 14 free-energy barriers to a layer's decomposition on metals were 51% off, mostly too high, which misses, and is no better than guessing one value for all (rev-vdW-DF2 was 50% off, and misses). The worst was four times too high, in a perfect layer that left its fragments no free site, and 3 more layers gave no value. The 10 chances that a precursor reacts at a collision were 4.2 decades off, too high in 8, which misses, and is no better than guessing one value for all (rev-vdW-DF2 was 4.0 decades off, too high in 8, and misses). About half of those references are our estimates from the dose that saturates a face, whereas the calculation is for its best site. The 12 chances that H₂ or CH₄ reacts at a collision with a metal were 1.6 decades off, too high in 12, which passes (rev-vdW-DF2 was 1.0 decades off, too high in 10, and passes). The 43 full layers' densities were 27% off, which misses. On metals the outcome was right for 42 of 43 molecules that react on heating, and 18 of 27 that leave whole, which misses. Another 5 of its slowest cases hadn't ended. No rate was checked for a precursor of Mo, Ru or Hf, on a native oxide, or for any precursor on a layer.", "definitions": "Energies are electronic ones, in eV, with no zero-point term. A binding energy, a top and a reaction energy count from the surface and the molecule apart, and are negative where they lie lower. A reaction's top is its highest saddle, or what stands in for one, and its products may lie higher still. Its barrier is that top above the whole molecule's bound state, as it's given. No barrier was searched between that state and the gas or a path's start, so the desorption barrier is taken as the binding's size. A reaction's values are those of the site where its path was followed, and its product may lie lower at another. A table of the fastest reaction's rates takes each method's own fastest at each temperature. But on a layer each reaction's way in from the gas was followed too, and gives the top where it's the harder step. A layer's loss counts from the intact layer, with any co-reactant apart. It's that of one of the better-held molecules, so a weaker one may go sooner, and the last ones later. A method that has no value for it is given r²SCAN+rVV10's in the fates. Those and the uptakes are a freshly dosed layer's, before any co-reactant. A star marks what is bound to the surface, and ·H a molecule or ligand that has taken up a hydrogen.", "rates": {"about": "Rates are by transition-state theory, from each named method's energies on r²SCAN+rVV10's structures, with a value for each temperature. The spread is the range of the methods' logarithms. rev-vdW-DF2 and optB88-vdW are close kin, so their agreement shows little. Gases are ideal, with their translation, rigid rotation, symmetry number and spin. Calculated vibrations are r²SCAN+rVV10's harmonic ones, of the whole molecule and of the surface's light atoms that it engages. A small imaginary one counts as real, and any under 50 cm⁻¹ is raised to that. Vibrations from the clean face are r²SCAN+rVV10's harmonic ones for the same sort of state without the inhibitor, so they leave out any entropy that crowding takes. Estimated vibrations come from a rule of ours, which turns a gas's rigid motions into soft vibrations and is fitted to calculated ones, so their prefactors are only typical ones. On 919 calculated states, most of them outside that fit, it misses the free energy's thermal part by 12% on average (about 13-fold in a rate at 280 °C), and by far more with bulky ligands, so it's shifted to match a like calculated state where there is one. Every site is taken to cover 0.2 nm², to match the calculated one, to ignore its neighbours and to trap each molecule that strikes it while it's empty. Desorption follows from that by detailed balance. “At once” marks a constant over kT/h, about 10¹³ s⁻¹, where this theory fails and no spread is given. A reaction's rate is how fast an unreacted site is converted for good, if that were its only reaction. A product can fall back until its by-product leaves, or until a further step uses it up, which is assumed to take a second. Only the time that a site spends unreacted is counted, unless a reaction's note says otherwise, so a rate can exceed that step's. A reaction with no barrier, whose product lies below the bound molecule, is taken straight from the gas, with no wait as that molecule, so its rate is an upper limit. A layer's group that leaves as a molecule counts as lost only once it's in the gas. An H atom that splits off an arriving molecule on a metal is assumed not to return. The rate includes the wait for a molecule, so it can't exceed the collisions, and methods that all reach that limit may still differ on the barrier. Tunnelling, other conformers and a weakly bound molecule's free gliding are left out, so the spread isn't the whole error. These are single steps on an ideal face, and not rates of growth.", "celsius": [250, 400, 550], "pressures_Pa": {"inhibitor": 100, "co-reactant": 100}}, "surfaces": {"Mo(110)": {"is": "bare Mo(110)", "work_function_eV": {"r²SCAN+rVV10": 4.74}}, "ZnO": {"is": "hydroxylated wurtzite ZnO(0001), with 5.6 bridging OH per nm²", "note": "The slab is undoped, so the field of the crystal's spontaneous polarisation isn't screened by carriers.", "slab's_band_edges_from_the_vacuum_eV": {"r²SCAN+rVV10": {"highest_filled": -4.23, "lowest_empty": -2.67}, "HSE06-D3(BJ)": {"highest_filled": -4.99, "lowest_empty": -2.13}}}}, "precursor_on_the_clean_surfaces": {"Mo(110)": {"cell": "1.12 nm², 64 atoms before the gas, 3×3 k-points and 540 eV", "doubts": ["Some of these results are doubtful; see the notes after them."], "whole_molecule": {"held_by": "4 bonds between its Mo and the face's Mo, 4 bonds between its O and the face's Mo and 5 bonds between its Cl and the face's Mo", "shortest_distances_Å": {"its Mo to the face's Mo": 2.39, "its O to the face's Mo": 1.91, "its Cl to the face's Mo": 2.51}, "its_most_stretched_bond": "Mo–Cl, by 27%", "bader_charge_of_the_bound_molecule_e": -2.42, "binding_energy_eV": {"r²SCAN+rVV10": -5.06, "rev-vdW-DF2": -4.54, "optB88-vdW": -4.52, "spread": "0.54 eV (11%)"}, "vibrations": "calculated", "desorption": {"log10_prefactor_per_second_at_400_C": 17.6, "log10_rate_constant_per_second": {"r²SCAN+rVV10": [-30.1, -19.5, -12.7], "rev-vdW-DF2": [-25.1, -15.5, -9.5], "optB88-vdW": [-24.9, -15.4, -9.4], "spread": [5.2, 4.1, 3.3]}}}, "fastest_reaction_by_r²SCAN+rVV10_at_400_C": {"equation": "MoO₂Cl₂ → MoO₂Cl* + Cl*", "doubts": ["Some of these results are doubtful; see the notes after them."], "sort": "scission of its Mo–Cl bond", "bader_charge_of_the_gas's_atoms_at_its_end_e": -2.71, "vibrations": "calculated", "notes_on_the_results": {"doubts": ["No barrier was found on the path to its product, so its rate is an upper limit.", "Its reaction energy is that of a lower form of the product, to which no way was calculated."]}}, "other_reactions": [{"equation": "MoO₂Cl₂ → MoOCl* + O* + Cl*, in which further bonds part too", "doubts": ["Some of these results are doubtful; see the notes after them."], "notes_on_the_results": {"doubts": ["Another proposed path, which might be lower, came to nothing in DFT.", "One of its bonds parts where no saddle was located, so its saddle is that of another stage.", "Bonds other than its own changed too, and the energies include that."]}}], "notes_on_the_results": {"doubts": ["The bound molecule has a bond far longer than in the gas (Mo–Cl, by 27%), so it's only loosely called whole.", "The single point of the bound molecule has a force of 0.18 eV/Å, where the run that made its structure had 0.02. That run had no spin, and the single point has moments."]}}, "ZnO": {"cell": "1.08 nm², 114 atoms before the gas, 1×1 k-points and 540 eV", "doubts": ["Some of these results are doubtful; see the notes after them."], "whole_molecule": {"held_by": "1 bond between its Mo and the face's O, 1 bond between its Cl and the face's Zn and 1 bond between its O and the face's Zn", "shortest_distances_Å": {"its Mo to the face's O": 1.79, "its Cl to the face's Zn": 2.34, "its O to the face's Zn": 2.0}, "its_most_stretched_bond": "Mo–Cl, by 18%", "bader_charge_of_the_bound_molecule_e": -0.46, "binding_energy_eV": {"r²SCAN+rVV10": -3.62, "rev-vdW-DF2": -3.16, "optB88-vdW": -3.34, "HSE06-D3(BJ)": -3.88, "ωB97M-V": -3.55, "spread": "0.72 eV (20%)"}, "vibrations": "calculated", "desorption": {"log10_prefactor_per_second_at_400_C": 18.0, "log10_rate_constant_per_second": {"r²SCAN+rVV10": [-15.4, -8.0, -3.2], "rev-vdW-DF2": [-11.0, -4.5, -0.4], "optB88-vdW": [-12.7, -5.8, -1.5], "HSE06-D3(BJ)": [-17.9, -9.9, -4.8], "ωB97M-V": [-14.8, -7.5, -2.8], "spread": [5.4, 4.4]}}}, "fastest_reaction_by_r²SCAN+rVV10_at_400_C": {"equation": "MoO₂Cl₂ → MoO₂Cl* + Cl*", "doubts": ["Some of these results are doubtful; see the notes after them."], "sort": "scission of its Mo–Cl bond", "lengths_at_its_top_Å": {"Mo–Cl, parting": 3.15, "Mo–O, forming": 1.77, "Cl–Zn, forming": 3.3}, "bader_charge_of_the_gas's_atoms_at_its_end_e": -0.48, "vibrations": "calculated", "log10_prefactor_per_second_at_400_C": 12.7, "notes_on_the_results": {"doubts": ["By r²SCAN+rVV10 at 400 °C its product mostly falls back, so its rate rests on the assumed further step, and would be higher if that is quicker.", "Another proposed path, which might be lower, came to nothing in DFT."]}}, "notes_on_the_results": {"doubts": ["The face has rearranged under the bound molecule, in that 5 of its Zn–O and 1 of its O–H bonds parted. The binding includes that, and no barrier to it was searched for."]}}}, "inhibitor_on_the_clean_surfaces": {"Mo(110)": {"cell": "1.12 nm², 64 atoms before the gas, 3×3 k-points and 510 eV", "whole_molecule": {"held_by": "2 bonds between its S and the face's Mo", "shortest_distances_Å": {"its S to the face's Mo": 2.42}, "bader_charge_of_the_bound_molecule_e": -0.24, "binding_energy_eV": {"r²SCAN+rVV10": -2.05, "rev-vdW-DF2": -1.85, "optB88-vdW": -1.84, "spread": "0.21 eV (10%)"}, "vibrations": "calculated", "desorption": {"log10_prefactor_per_second_at_400_C": 17.8, "log10_rate_constant_per_second": {"r²SCAN+rVV10": [-0.9, 3.3, 5.9], "rev-vdW-DF2": [1.0, 4.8, 7.1], "optB88-vdW": [1.1, 4.9, 7.2], "spread": [2.0, 1.6, 1.3]}}}, "fastest_reaction_by_r²SCAN+rVV10_at_400_C": {"equation": "BuSH → C₄H₉S* + H*", "sort": "a reaction in which its S–H bond parts", "lengths_at_its_top_Å": {"S–H, parting": 1.41}, "bader_charge_of_the_gas's_atoms_at_its_end_e": -1.1, "vibrations": "calculated and estimated", "log10_prefactor_per_second_at_400_C": 12.4}, "other_reactions": [{"equation": "BuSH → SBu* + H*, by S–H scission"}, {"equation": "BuSH → C₄H₉S* + H*, by C–H scission"}]}, "ZnO": {"cell": "1.08 nm², 114 atoms before the gas, 1×1 k-points and 540 eV", "doubts": ["Some of these results are doubtful; see the notes after them."], "whole_molecule": {"held_by": "1 bond between its S and the face's Zn", "shortest_distances_Å": {"its S to the face's Zn": 2.54}, "bader_charge_of_the_bound_molecule_e": 0.05, "binding_energy_eV": {"r²SCAN+rVV10": -0.95, "rev-vdW-DF2": -0.64, "optB88-vdW": -0.86, "HSE06-D3(BJ)": -0.9, "ωB97M-V": -0.86, "spread": "0.31 eV (33%)"}, "vibrations": "calculated", "desorption": {"log10_prefactor_per_second_at_400_C": 17.0, "log10_rate_constant_per_second": {"r²SCAN+rVV10": [9.1, 10.9, 12.0], "rev-vdW-DF2": [12.1, "at once", "at once"], "optB88-vdW": [11.6, 12.6], "HSE06-D3(BJ)": [9.6, 11.3, 12.3], "ωB97M-V": [11.6, 12.5]}}}, "fastest_reaction_by_r²SCAN+rVV10_at_400_C": {"equation": "OH* + BuSH → SBu* + H₂O", "doubts": ["Some of these results are doubtful; see the notes after them."], "sort": "condensation of its S–H with the face's O–H group", "reaction_energy_with_the_by_product_in_the_gas_eV": {"r²SCAN+rVV10": -0.77, "rev-vdW-DF2": -0.61, "optB88-vdW": -0.72, "HSE06-D3(BJ)": -0.95, "ωB97M-V": -0.75, "spread": "0.34 eV (44%)"}, "the_same_with_the_product_settled_to_a_lower_form_which_the_rates_do_not_use_eV": {"r²SCAN+rVV10": -0.98, "rev-vdW-DF2": -0.83, "optB88-vdW": -0.94, "HSE06-D3(BJ)": -1.18, "ωB97M-V": -0.95, "spread": "0.35 eV (36%)"}, "vibrations": "calculated and estimated", "notes_on_the_results": {"doubts": ["No barrier was found on the path to its product, so its rate is an upper limit."]}}, "other_reactions": [{"equation": "BuSH → SBu* + H*, by S–H scission", "r²SCAN+rVV10": {"reaction_energy_eV": -2.05}, "notes_on_the_results": {"doubts": ["No barrier was found.", "At 400 °C its product mostly falls back."]}}], "notes_on_the_results": {"doubts": ["The face has rearranged under the bound molecule, in that 4 of its Zn–O bonds parted. The binding includes that, and no barrier to it was searched for."]}}}, "inhibitor_layers": {"Mo(110)": {"form": "a layer of C₄H₉S from BuSH, held by S–Mo bonds (BuSH → C₄H₉S* + ½ H₂)", "molecules_in_the_cell": 9, "molecules_per_nm2": 5.9, "height_Å": 7.8, "bonds_to_the_face": {"S–Mo": {"for_each_molecule": 3.0, "mean_Å": 2.52}}, "share_of_the_face_hidden_from_above": 1.0, "widest_opening_from_above_Å": 0.0, "widest_opening_with_one_missing_Å": 0.5, "loss_by_heat": {"equation": "C₄H₉S* → C₄H₉* + S*", "doubts": ["Some of these results are doubtful; see the notes after them."], "vibrations": "calculated and estimated", "notes_on_the_results": {"doubts": ["By r²SCAN+rVV10 at 400 °C its product mostly falls back, so its rate of crossing is an upper limit on its decomposing by this path.", "In C₄H₉S* → C₄H₉* + S* nothing was followed to the gas. Its products were reached by no joined path, and may still lie far above their lowest places. So the molecule may decompose nearly as fast as it crosses that top.", "Its reaction energy is that of a lower form of the product, to which no way was calculated.", "The layer is crowded, in that its weakest molecule gains 0.7 eV less than a lone one in r²SCAN+rVV10. Any one molecule's loss can relieve that, so a fast loss may only thin the layer."]}}, "loss_by_H₂": {"equation": "C₄H₉S* + H₂ → BuSH + H*", "doubts": ["Some of these results are doubtful; see the notes after them."], "reaction_energy_with_the_by_product_in_the_gas_eV": {"r²SCAN+rVV10": 1.88, "rev-vdW-DF2": 1.78, "optB88-vdW": 2.0, "spread": "0.22 eV (12%)"}, "vibrations": "calculated", "log10_rate_per_molecule_per_second": {"r²SCAN+rVV10": [-10.2, -4.6, -2.1], "rev-vdW-DF2": [-7.8, -3.8, -1.6], "optB88-vdW": [-9.7, -5.4, -2.9], "spread": [2.4, 1.6, 1.3]}, "notes_on_the_results": {"doubts": ["Its saddle is that of one stage of the reaction, and wasn't joined to the reactants and the product, so a higher one may lie on the way.", "The saddle relaxes back to a split H₂, whose energy is known only in r²SCAN+rVV10. The other methods' rates shift that by their median difference in 35 like losses on this face.", "This is of H₂'s binding. No bound state of the whole molecule was found.", "The layer is crowded, in that its weakest molecule gains 0.7 eV less than a lone one in r²SCAN+rVV10. Any one molecule's loss can relieve that, so a fast loss may only thin the layer."]}}}, "ZnO": {"form": "a layer of C₄H₉S from BuSH, held by S–Zn bonds, in place of some of the face's OH (BuSH + OH* → C₄H₉S* + H₂O)", "molecules_in_the_cell": 8, "molecules_per_nm2": 5.5, "height_Å": 6.4, "bonds_to_the_face": {"S–Zn": {"for_each_molecule": 2.0, "mean_Å": 2.4}}, "share_of_the_face_hidden_from_above": 0.99, "widest_opening_from_above_Å": 0.4, "widest_opening_with_one_missing_Å": 2.3, "loss_by_heat": {"equation": "C₄H₉S* → C₄H₈ + SH*", "reaction_energy_with_the_by_product_in_the_gas_eV": {"r²SCAN+rVV10": 1.39, "rev-vdW-DF2": 1.3, "optB88-vdW": 1.49, "HSE06-D3(BJ)": 1.44, "ωB97M-V": 1.44, "spread": "0.19 eV (14%)"}, "vibrations": "calculated"}}}, "precursor_on_a_layer_with_one_molecule_missing": {"Mo(110)": {"note": "These take the layer as given, though r²SCAN+rVV10 doesn't show it to stay at 250 or 400 or 550 °C.", "cell": "1.54 nm², with 200 atoms in the slab and its layer, 2×2 k-points and a cutoff of 540 eV", "doubts": ["Some of these results are doubtful; see the notes after them."], "not_searched": ["The products of scission of its Mo–Cl bond didn't keep their bonds as DFT relaxed them."], "whole_molecule": {"held_by": "the charge that it has traded with the surface, with no bond or hydrogen bond, going by distances", "shortest_distances_Å": {"its Mo to an inhibitor's H": 3.21}, "height_of_its_Mo_above_the_undisturbed_layer's_highest_heavy_atom_Å": 1.0, "bader_charge_of_the_bound_molecule_e": -0.6, "binding_energy_eV": {"r²SCAN+rVV10": -1.08, "rev-vdW-DF2": -0.75, "optB88-vdW": -0.92, "spread": "0.33 eV (31%)"}, "vibrations": "estimated", "desorption": {"log10_prefactor_per_second_at_400_C": 16.4, "log10_rate_constant_per_second": {"r²SCAN+rVV10": [7.4, 9.4, 10.7], "rev-vdW-DF2": [10.6, 11.9, 12.7], "optB88-vdW": [8.9, 10.6, 11.6], "spread": [3.2, 2.5, 2.0]}}}, "notes_on_the_results": {"doubts": ["The whole precursor binds more strongly once it has entered between the inhibitors, which is listed as a reaction.", "The bound precursor is partly or wholly an ion, with no bond to the face or the layer. Such ions repel, so this binding holds only for about one to a cell, and doesn't show that they would fill the sites. No hybrid checked that transfer of charge, which semilocal functionals tend to overstate."]}}, "ZnO": {"cell": "1.44 nm², with 236 atoms in the slab and its layer, 1×1 k-points and a cutoff of 540 eV", "doubts": ["Some of these results are doubtful; see the notes after them."], "not_searched": ["The products of scission of its Mo–Cl bond didn't keep their bonds as DFT relaxed them."], "whole_molecule": {"held_by": "no bond or hydrogen bond, going by distances", "shortest_distances_Å": {"its Mo to an inhibitor's H": 3.16}, "height_of_its_Mo_above_the_undisturbed_layer's_highest_heavy_atom_Å": 1.1, "bader_charge_of_the_bound_molecule_e": -0.02, "binding_energy_eV": {"r²SCAN+rVV10": -0.41, "rev-vdW-DF2": -0.31, "optB88-vdW": -0.5, "HSE06-D3(BJ)": -0.47, "spread": "0.19 eV (46%)"}, "vibrations": "estimated", "desorption": {"log10_rate_constant_per_second": {"r²SCAN+rVV10": ["at once", "at once", "at once"], "rev-vdW-DF2": ["at once", "at once", "at once"], "optB88-vdW": [13.0, "at once", "at once"], "HSE06-D3(BJ)": ["at once", "at once", "at once"]}}}, "notes_on_the_results": {"doubts": ["The whole precursor also has a lower state between the inhibitors. In r²SCAN+rVV10 it lies at -1.66 eV from the gas, and a held structure on that way in at -0.28. The rates don't wait in it, and so may be too high where it's cool."]}}}, "run_times": {"about": "Measured hours of all the calculations that this pair draws on, most of which other records share. A card is a GPU.", "programs": ["dft", "dft", "PET-MAD-S 1.6.0", "dft-python", "simple-dftd3 1.7"], "r²SCAN+rVV10": {"core_hours": 2150.12}, "rev-vdW-DF2": {"core_hours": 280.99}, "optB88-vdW": {"core_hours": 323.31}, "HSE06-D3(BJ)": {"core_hours": 107.65}, "ωB97M-V": {"core_hours": 95.86, "card_hours": 0.01}, "searches, and other runs": {"core_hours": 994.38, "card_hours": 0.44}}}